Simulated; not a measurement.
{"formula": "Y5Co3", "space_group": "I4/mcm", "property": "plasma frequency and Fermi velocity", "method": {"name": "r²SCAN", "program": "The DFT code and BoltzTraP2 26.3.1", "known_error": "In our tests on 28 metals, its plasma frequencies missed the measured ones by 13% in the median and were mostly too high, most of all in the magnets Fe and FeSn, at 1.7 and 2.6 times the measured."}, "notes": ["BoltzTraP2 interpolated the bands from 380 irreducible k-points. The sums over the Fermi surface are at 300 K, without spin–orbit coupling. The plasma frequency is Drude's, unscreened. All electrons are taken to have one mean free path λ, which isn't calculated. Correlations that make electrons heavier are left out.", "These are the figures of the magnetic order that is given, and can change much with that order.", "The remaining notes are on the crystal's structure and ground state.", "r²SCAN puts the magnetic metals Cr, Fe and Co too low in energy beside many of their compounds, so one that has been made can seem unstable, most of all where that element is among its competing phases.", "r²SCAN can give a metal moments that are too large, or that the real one lacks, and can choose the wrong order."], "values": {"plasma_frequency_eV": 1.85, "rms_fermi_velocity_1e5_m_per_s": 2.23, "resistivity_times_mean_free_path_1e-16_ohm_m2": 33.8, "lowest_plasma_frequency_eV": 1.82, "highest_plasma_frequency_eV": 1.93, "resistivity_times_mean_free_path_along_best_axis_1e-16_ohm_m2": 31.5, "resistivity_times_mean_free_path_along_worst_axis_1e-16_ohm_m2": 35.1, "spin_polarisation_of_current_percent": -7}, "structure": {"cell": {"a": 7.139, "c": 14.472}, "sites": [["Y", "4c", 0, 0, 0], ["Y", "16l", 0.1764, 0.6764, 0.1458], ["Co", "4a", 0, 0, 0.25], ["Co", "8h", 0.3924, 0.8924, 0]], "relaxed_in": "r²SCAN", "starting_structure": "a calculated one from the Alexandria database"}, "ground_state": {"method": "r²SCAN", "program": "dft", "energy_above_hull_meV_per_atom": 72, "magnetic_order": "ferrimagnetic"}, "notes_on_the_results": {"notes": ["The plasma frequency is 1.82 eV in the ab plane and 1.93 along c, with a root mean square of 1.85.", "The resistivity times λ is 35.1 × 10⁻¹⁶ Ω m² in the ab plane and 31.5 along c, with a harmonic mean of 33.8.", "The mean plasma frequency is 1.27 eV for the majority spin and 1.36 eV for the minority spin, which add in squares. In these sums the two spins have 0.28 and 0.33 states per eV and atom, with root-mean-square velocities of 2.26 and 2.21 × 10⁵ m/s. With one relaxation time, the current's spin polarisation is 7%, in favour of the minority spin."]}, "run_times": {"this_property": ["r²SCAN single point with band energies, 7 runs (16 atoms, 256 k-points, spin-polarised): from 36 s (bands at 27 k-points) to 95 s (bands at 320 k-points) on 16 vCPUs (AMD EPYC), summing to 7.8 min.", "BoltzTraP2, band interpolation and Boltzmann transport, 4 runs (16 atoms): from 4 s (16 bands, 27 irreducible k-points) to 5 s (18 bands, 380 irreducible k-points) on 4 vCPUs (AMD EPYC), summing to 18 s.", "Together these used 2.1 vCPU-hours."]}}